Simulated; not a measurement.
{"formula": "MgSb2O6", "space_group": "P4_2/mnm", "property": "Seebeck coefficient against doping and temperature", "of": {"carriers": "holes"}, "method": {"name": "Boltzmann equation at a constant relaxation time, on HSE06's bands with spin–orbit coupling, as our own script fitted them to its levels and r²SCAN's", "program": "The DFT code and BoltzTraP2 26.3.1", "known_error": "In our only tests with gaps over 1 eV in r²SCAN, on three oxides and TiCoSb, whose gaps reach 2.2 eV, it fell short of all 14 measured coefficients, typically by a third. Our checks add no k-points between the lines that a note describes, so a value can occasionally be off by several times what they show, above all where many bands cross near an edge, as in a supercell."}, "notes": ["Each mass is that of one parabolic band with as many holes and the same conductivity or Seebeck coefficient.", "The values without an axis are for grains of all orientations side by side.", "While one sign of carrier conducts, the coefficient depends on how the relaxation time changes with energy, and not on its length. The second set of values has scattering in proportion to the density of states, which in doped crystals missed measurements by more, nearly always falling short, and sometimes had the wrong sign.", "The highest power factor is sought among the dopings of 10¹⁷ to 10²¹ per cm³ that give the coefficient the carriers' own sign, and leave the Fermi level within 0.5 eV of the gap.", "Doping only moves the Fermi level in the static crystal's bands, which is crude at 10²¹ per cm³. Phonon drag and polarons are left out, and whether the crystal can be so doped or so heated isn't calculated.", "The remaining notes are on the crystal's structure and ground state.", "The gap in r²SCAN is typically 20 to 30% too narrow, by our tests."], "values": {"net_doping_per_cm3": [1e+18, 1e+19, 1e+20, 1e+21], "seebeck_coefficient_microvolt_per_K": {"300 K": [544, 347, 163, 47], "600 K": [639, 441, 248, 93], "900 K": [697, 499, 304, 133]}, "seebeck_coefficient_with_scattering_by_density_of_states_microvolt_per_K": {"300 K": [497, 300, 118, 16], "600 K": [580, 383, 191, 40], "900 K": [632, 434, 239, 68]}, "seebeck_coefficient_by_axis_microvolt_per_K": {"a": {"300 K": [544, 347, 163, 48], "600 K": [638, 440, 248, 93], "900 K": [696, 498, 303, 132]}, "c": {"300 K": [545, 348, 164, 45], "600 K": [640, 442, 249, 93], "900 K": [699, 501, 306, 137]}}, "conductivity_over_relaxation_time_1e18_per_ohm_m_s": {"300 K": [0.018, 0.18, 1.7, 14], "600 K": [0.016, 0.16, 1.6, 13], "900 K": [0.014, 0.14, 1.4, 12]}, "conductivity_over_relaxation_time_by_axis_1e18_per_ohm_m_s": {"a": {"300 K": [0.019, 0.19, 1.9, 15], "600 K": [0.017, 0.17, 1.7, 14], "900 K": [0.015, 0.15, 1.5, 13]}, "c": {"300 K": [0.015, 0.15, 1.5, 12], "600 K": [0.014, 0.14, 1.3, 11], "900 K": [0.012, 0.12, 1.2, 10]}}, "fermi_level_below_the_valence_band_top_eV": {"300 K": [-0.1, -0.04, 0.04, 0.21], "600 K": [-0.26, -0.14, -0.01, 0.19], "900 K": [-0.44, -0.26, -0.08, 0.16]}, "conductivity_mass_in_electron_masses": {"300 K": [1.6, 1.6, 1.6, 2.0], "600 K": [1.7, 1.8, 1.8, 2.2], "900 K": [2.0, 2.0, 2.0, 2.4]}, "seebeck_mass_in_electron_masses": {"300 K": [1.5, 1.5, 1.5, 1.6], "600 K": [1.5, 1.5, 1.6, 1.7], "900 K": [1.6, 1.6, 1.6, 1.7]}, "highest_power_factor_over_relaxation_time_1e10_W_per_m_K2_s": {"300 K": 4.7, "600 K": 13, "900 K": 21}, "doping_at_that_power_factor_per_cm3": {"300 K": 2e+20, "600 K": 4e+20, "900 K": 8e+20}, "seebeck_coefficient_at_that_power_factor_microvolt_per_K": {"300 K": 135, "600 K": 144, "900 K": 148}, "gap_of_these_bands_eV": 3.21}, "structure": {"cell": {"a": 4.668, "c": 9.264}, "sites": [["Mg", "2a", 0, 0, 0], ["Sb", "4e", 0, 0, 0.3323], ["O", "4f", 0.3101, 0.3101, 0], ["O", "8j", 0.3016, 0.3016, 0.328]], "relaxed_in": "r²SCAN", "starting_structure": "a measured one from the Crystallography Open Database"}, "ground_state": {"method": "r²SCAN", "program": "dft", "energy_above_hull_meV_per_atom": 0, "magnetic_order": "none"}, "notes_on_the_results": {"notes": ["The bands are r²SCAN's, corrected by a fit to HSE06's own levels at 36 k-points. Near the edges the fit misses a point that is left out of it by about 2 meV, on average.", "The bands have a gap of 3.21 eV, against a gap of 2.12 eV in r²SCAN with spin–orbit coupling.", "Within 0.3 eV of their top, the valence bands have maxima at Γ (one valley).", "The sums count the calculated bands' states within 1.2 eV of the band edges, with BoltzTraP2's limit on the Fermi function's argument (fd._FD_XMAX) set to 60. For the second set, our script finds the mean squared velocity at each energy in bins of 0.005 meV, on up to eight randomly shifted k-meshes.", "BoltzTraP2 interpolated the bands from 199 k-points that symmetry leaves distinct, and misses further points near the edges by about 1 meV. The crystal's lattice planes lie up to 9.3 Å apart, so each k-point near a band edge was put on a line of 12 across the zone, at right angles to those planes. As a check, the sums were repeated with lines of half as many, and with a Fourier series that is smoother from one line to the next, each time with other random shifts. That changes the given tables of Seebeck coefficients and conductivities by 5% or less, with a coefficient's size taken as at least 86 μV/K and at most 500."]}, "run_times": {"this_property": ["r²SCAN+SOC single point with band energies, 7 runs (18 atoms, 75 k-points): from 9 s (bands at 6 k-points) to 20 s (bands at 62 k-points) on 16 vCPUs, summing to 1.8 min.", "Gaussian-process model of a hybrid's correction to the bands, 3 runs: 1 s each on 4 vCPUs (AMD EPYC), summing to 3 s.", "HSE06+SOC single point with band energies, 2 runs (18 atoms, 18 k-points, light settings): 86 s (bands at 12 k-points) and 2.2 min (bands at 18 k-points) on 16 vCPUs (AMD EPYC).", "BoltzTraP2, band interpolation and Boltzmann transport, 3 runs (18 atoms, 11 bands): from 16 s (136 irreducible k-points) to 19 s (199 irreducible k-points) on 4 vCPUs (AMD EPYC), summing to 51 s.", "BoltzTraP2, band interpolation and search for valleys (18 atoms, 11 bands, 80 irreducible k-points): 2 s on 4 vCPUs (AMD EPYC).", "Together these used 91 vCPU-minutes."]}}